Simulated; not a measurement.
{"formula": "Cu2ZnSiTe2S2", "space_group": "C2", "property": "surface energy and band edges", "of": {"face": "(1 0 0)", "termination": "half a plane of Cu, with Te at 1.30 Å beneath it as cut"}, "method": {"name": "r²SCAN on a slab, with HSE06 for the band edges that are marked so", "program": "dft", "known_error": "In our tests on ten faces, ionisation energies were on average 0.4 eV off in HSE06 and 0.8 in r²SCAN, and up to 1.1 and 1.7 too low (MgO), and seven faces' affinities 0.3 and 0.4 eV off on average, and up to 0.9 and 1.2; the surface energy is untested."}, "notes": ["The cut leaves half of one plane on each side, and a face that ends in a whole plane can have very different values.", "The cut breaks 6.4 Cu–S (2.30 Å) and 6.4 Cu–Te (2.56 Å) bonds per nm², for the two new faces together.", "The slab is bare and stoichiometric. A learned potential (PET-OMat) chose its cut and starting positions, from which r²SCAN relaxed it, with its middle held. A reconstruction may have been missed.", "The values leave out spin–orbit coupling.", "The remaining notes are on the crystal's structure and ground state.", "r²SCAN puts Cu's and Ag's filled d levels too high, so such a compound's gap is typically 0.6 to 1.1 eV too narrow, and can close."], "caution": "Some of these results are doubtful; see the notes after them.", "structure": {"cell": {"a": 12.405, "b": 5.602, "c": 5.575, "beta": 115.35}, "sites": [["Cu", "4c", 0.2496, 0, 0.3062], ["Zn", "2a", 0, 0.4745, 0], ["Si", "2b", 0, 0.0402, 0.5], ["Te", "4c", 0.1335, 0.7689, 0.871], ["S", "4c", 0.1192, 0.245, 0.383]], "relaxed_in": "r²SCAN", "starting_structure": "a calculated one from the Open Quantum Materials Database", "slab": {"atoms": 32, "thickness_A": 22.4, "surface_cell": {"a": 5.6, "b": 5.57, "gamma": 90.0}}}, "values": {"surface_energy_J_per_m2": 0.36, "ionisation_energy_eV": 4.59, "electron_affinity_eV": 3.49, "ionisation_energy_hse06_eV": 5.04, "electron_affinity_hse06_eV": 3.26, "gap_at_face_eV": 1.11, "tensile_surface_stress_averaged_over_directions_N_per_m": -0.1, "outer_atoms_move_out_from_slab_middle_A": {"Cu": -1.09}}, "ground_state": {"method": "r²SCAN", "program": "dft", "energy_above_hull_meV_per_atom": 54, "magnetic_order": "none"}, "notes_on_the_results": {"notes": ["Relaxing moves Cu atoms by up to 1.1 Å, so the values are of a face that has rearranged, and may no longer end as it was cut."]}, "run_times": {"this_property": ["The learned potential PET-OMat, first guess at the structure, which DFT may not use (8 atoms): 10 s on 4 vCPUs (AMD EPYC).", "The learned potential PET-OMat, screening and relaxations of candidate slabs, 3 runs (at most 128 atoms): from 90 s (1 face) to 4.3 min (15 faces) on 16 vCPUs (AMD EPYC), summing to 7.8 min.", "r²SCAN relaxation in a fixed cell, 2 runs (cell with vacuum, 6 steps): 46 s (24 atoms, 9 k-points) and 2.2 min (48 atoms, 6 k-points) on 4 vCPUs (AMD EPYC 9R45).", "r²SCAN single point, 4 runs: from 12 s (8 atoms, 80 k-points) to 6.0 min (48 atoms, 6 k-points, cell with vacuum) on 4 vCPUs, summing to 7.2 min.", "r²SCAN relaxation in a fixed cell, 6 runs (cell with vacuum): from 24 s (32 atoms, 9 k-points, 5 steps) to 1.7 min (64 atoms, 6 k-points, 8 steps) on 16 vCPUs (AMD EPYC), summing to 6.2 min.", "r²SCAN single point, 12 runs: from 17 s (48 atoms, 4 k-points, cell with vacuum) to 4.9 min (64 atoms, 48 k-points, cell with vacuum) on 16 vCPUs (AMD EPYC), summing to 12 min.", "r²SCAN single point, 4 runs: from 18 s (16 atoms, 30 k-points) to 35 s (48 atoms, 3 k-points, cell with vacuum) on 4 vCPUs (AMD EPYC), summing to 97 s.", "r²SCAN single point with band energies, 4 runs (cell with vacuum): from 46 s (32 atoms, 16 k-points, bands at 28 k-points) to 2.1 min (64 atoms, 8 k-points, bands at 18 k-points) on 16 vCPUs, summing to 6.0 min.", "r²SCAN single point with band energies, 2 runs (8 atoms, bands at 1 k-point): 10 s (50 k-points) and 13 s (100 k-points) on 4 vCPUs (AMD EPYC).", "HSE06 single point with band energies (8 atoms, 100 k-points, bands at 3 k-points): 24 s on 16 vCPUs (AMD EPYC).", "HSE06 single point, 4 runs (cell with vacuum): from 45 s (24 atoms, 9 k-points) to 1.9 min (48 atoms, 4 k-points) on 16 vCPUs (AMD EPYC), summing to 5.6 min.", "Together these used 11 vCPU-hours.", "These runs were for 4 cuts of its faces together."]}}